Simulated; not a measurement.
{"series": "H₂ splitting across the bonds of amorphous ZnSnO₃", "what_changes": "the bond", "about": "These values are gathered from the members' own records, and the series may have further members that aren't given here. A pair of members is compared in the methods that have both. The methods disagree on it if two put it in opposite orders, each by more than any stated margin, and it's otherwise too close to tell if one is within that margin. Signs are counted likewise. A percentage is null where the mean size is within the margin. Agreement between methods doesn't show that they're right.", "quantities": [{"quantity": "the lowest top over the free gas, in eV", "methods_and_checks": ["Plane-wave PAW DFT in VASP 6.6.1, at Γ, in periodic amorphous cells with no surface, which a learned potential quenched or annealed and DFT relaxed. The learned potential PET-MAD searched the bonds, and r²SCAN+rVV10 repeated a few. The other methods are single points at its structures. A molecule H–Y splits across a bond M–X, to give M–Y and X–H. It reacts, with no second one to help it, and energies have no zero-point term. A top is a path's highest saddle, and its barrier counts from the lowest minimum found before it, inside the film. A lowest value is among the few bonds that DFT repeated, and a typical one is a mean over about three near the potential's median. Energies over the free gas include the strain of making room in a cell of fixed volume, which a surface would spare, and which can outweigh the bonds' own energies in a dense film or for a large molecule. At a metal, Y usually ends among several cations, of which M is only one and needn't be the nearest, so a film's different bonds can give much the same products. In a silicate X may have no second Si, so that the reaction there cuts no bridge between two Si. These reactions missed our thin check against measurements: the lowest energies of reaction were about 1.1 eV (530%) too low, the measured ones lay between our lowest and typical ones, and one of three orders was wrong. In small molecules all four functionals put such tops about 0.2 eV (15%) under CCSD(T)'s, so their agreement doesn't bound the error. A typical value is also unsure by about 0.2 eV (11 to 27%), from the choice of bonds. In films with a metal, a harder search moved values by up to 0.4 eV (about half their size), and a large molecule's typical ones by far more."], "members": [{"member": "Sn–O", "note": "Of the 6 bonds studied, the molecule falls apart from a start with the bond already open at 2. The lowest start from which it falls apart lies about 1.4 eV over the free gas, in r²SCAN+rVV10. M and X stay bonded. It isn't known whether the film goes back to what it was once the gas is taken away. The path's stretches weren't all joined by saddles' own descents, so it may have a further hump.", "r²SCAN+rVV10": 1.11, "r²SCAN": 1.27, "rev-vdW-DF2": 1.04, "PBE0-D3(BJ)": 1.24}, {"member": "Zn–O", "note": "Of the 6 bonds studied, the molecule falls apart from a start with the bond already open at 1. The lowest start from which it falls apart lies about 1.7 eV over the free gas, in r²SCAN+rVV10. With the gas taken from the path's start, the film relaxes to a form 0.22 eV over its first, so energies over the bare film may be too high by as much, and the barrier off by as much.", "r²SCAN+rVV10": 0.76, "r²SCAN": 0.89, "rev-vdW-DF2": 0.89, "PBE0-D3(BJ)": 0.74}], "agreement": {"margin": 0.1, "all methods": {"on_each_member's_sign": {"agree": 2, "disagree": 0}, "on_each_pair's_order": {"agree": 1, "disagree": 0}}, "r²SCAN against r²SCAN+rVV10": {"on_each_member's_sign": {"agree": 2, "disagree": 0}, "on_each_pair's_order": {"agree": 1, "disagree": 0}, "mean_difference": 0.145, "mean_absolute_difference_as_percent_of_the_mean_size": 15.5, "mean_absolute_difference_in_changes_between_members_as_percent_of_their_mean_size": 8.6}, "rev-vdW-DF2 against r²SCAN+rVV10": {"on_each_member's_sign": {"agree": 2, "disagree": 0}, "on_each_pair's_order": {"agree": 1, "disagree": 0}, "mean_difference": 0.03, "mean_absolute_difference_as_percent_of_the_mean_size": 10.7, "mean_absolute_difference_in_changes_between_members_as_percent_of_their_mean_size": 57.1}, "PBE0-D3(BJ) against r²SCAN+rVV10": {"on_each_member's_sign": {"agree": 2, "disagree": 0}, "on_each_pair's_order": {"agree": 1, "disagree": 0}, "mean_difference": 0.055, "mean_absolute_difference_as_percent_of_the_mean_size": 8.0, "mean_absolute_difference_in_changes_between_members_as_percent_of_their_mean_size": 42.9}}}, {"quantity": "the barrier at the bond with the lowest top, in eV", "methods_and_checks": ["Plane-wave PAW DFT in VASP 6.6.1, at Γ, in periodic amorphous cells with no surface, which a learned potential quenched or annealed and DFT relaxed. The learned potential PET-MAD searched the bonds, and r²SCAN+rVV10 repeated a few. The other methods are single points at its structures. A molecule H–Y splits across a bond M–X, to give M–Y and X–H. It reacts, with no second one to help it, and energies have no zero-point term. A top is a path's highest saddle, and its barrier counts from the lowest minimum found before it, inside the film. A lowest value is among the few bonds that DFT repeated, and a typical one is a mean over about three near the potential's median. Energies over the free gas include the strain of making room in a cell of fixed volume, which a surface would spare, and which can outweigh the bonds' own energies in a dense film or for a large molecule. At a metal, Y usually ends among several cations, of which M is only one and needn't be the nearest, so a film's different bonds can give much the same products. In a silicate X may have no second Si, so that the reaction there cuts no bridge between two Si. These reactions missed our thin check against measurements: the lowest energies of reaction were about 1.1 eV (530%) too low, the measured ones lay between our lowest and typical ones, and one of three orders was wrong. In small molecules all four functionals put such tops about 0.2 eV (15%) under CCSD(T)'s, so their agreement doesn't bound the error. A typical value is also unsure by about 0.2 eV (11 to 27%), from the choice of bonds. In films with a metal, a harder search moved values by up to 0.4 eV (about half their size), and a large molecule's typical ones by far more."], "members": [{"member": "Sn–O", "note": "Of the 6 bonds studied, the molecule falls apart from a start with the bond already open at 2. M and X stay bonded. It isn't known whether the film goes back to what it was once the gas is taken away. The path's stretches weren't all joined by saddles' own descents, so it may have a further hump.", "r²SCAN+rVV10": 0.44, "r²SCAN": 0.46, "rev-vdW-DF2": 0.33, "PBE0-D3(BJ)": 0.57}, {"member": "Zn–O", "note": "Of the 6 bonds studied, the molecule falls apart from a start with the bond already open at 1. With the gas taken from the path's start, the film relaxes to a form 0.22 eV over its first, so energies over the bare film may be too high by as much, and the barrier off by as much.", "r²SCAN+rVV10": 0.34, "r²SCAN": 0.34, "rev-vdW-DF2": 0.31, "PBE0-D3(BJ)": 0.37}], "agreement": {"margin": 0.1, "all methods": {"on_each_member's_sign": {"agree": 2, "disagree": 0}, "on_each_pair's_order": {"agree": 0, "disagree": 0, "too_close_to_tell": 1}}, "r²SCAN against r²SCAN+rVV10": {"on_each_member's_sign": {"agree": 2, "disagree": 0}, "on_each_pair's_order": {"agree": 0, "disagree": 0, "too_close_to_tell": 1}, "mean_difference": 0.01, "mean_absolute_difference_as_percent_of_the_mean_size": 2.6, "mean_absolute_difference_in_changes_between_members_as_percent_of_their_mean_size": null}, "rev-vdW-DF2 against r²SCAN+rVV10": {"on_each_member's_sign": {"agree": 2, "disagree": 0}, "on_each_pair's_order": {"agree": 0, "disagree": 0, "too_close_to_tell": 1}, "mean_difference": -0.07, "mean_absolute_difference_as_percent_of_the_mean_size": 17.9, "mean_absolute_difference_in_changes_between_members_as_percent_of_their_mean_size": null}, "PBE0-D3(BJ) against r²SCAN+rVV10": {"on_each_member's_sign": {"agree": 2, "disagree": 0}, "on_each_pair's_order": {"agree": 0, "disagree": 0, "too_close_to_tell": 1}, "mean_difference": 0.08, "mean_absolute_difference_as_percent_of_the_mean_size": 20.5, "mean_absolute_difference_in_changes_between_members_as_percent_of_their_mean_size": null}}}, {"quantity": "the lowest energy of reaction, in eV", "methods_and_checks": ["Plane-wave PAW DFT in VASP 6.6.1, at Γ, in periodic amorphous cells with no surface, which a learned potential quenched or annealed and DFT relaxed. The learned potential PET-MAD searched the bonds, and r²SCAN+rVV10 repeated a few. The other methods are single points at its structures. A molecule H–Y splits across a bond M–X, to give M–Y and X–H. It reacts, with no second one to help it, and energies have no zero-point term. A top is a path's highest saddle, and its barrier counts from the lowest minimum found before it, inside the film. A lowest value is among the few bonds that DFT repeated, and a typical one is a mean over about three near the potential's median. Energies over the free gas include the strain of making room in a cell of fixed volume, which a surface would spare, and which can outweigh the bonds' own energies in a dense film or for a large molecule. At a metal, Y usually ends among several cations, of which M is only one and needn't be the nearest, so a film's different bonds can give much the same products. In a silicate X may have no second Si, so that the reaction there cuts no bridge between two Si. These reactions missed our thin check against measurements: the lowest energies of reaction were about 1.1 eV (530%) too low, the measured ones lay between our lowest and typical ones, and one of three orders was wrong. In small molecules all four functionals put such tops about 0.2 eV (15%) under CCSD(T)'s, so their agreement doesn't bound the error. A typical value is also unsure by about 0.2 eV (11 to 27%), from the choice of bonds. In films with a metal, a harder search moved values by up to 0.4 eV (about half their size), and a large molecule's typical ones by far more."], "members": [{"member": "Sn–O", "note": "H₂ might instead reduce the cations, with both H on O, which wasn't searched, and may end far lower. M and X stay bonded.", "r²SCAN+rVV10": 0.04, "r²SCAN": 0.17, "rev-vdW-DF2": 0.14, "PBE0-D3(BJ)": 0.03}, {"member": "Zn–O", "note": "H₂ might instead reduce the cations, with both H on O, which wasn't searched, and may end far lower.", "r²SCAN+rVV10": 0.21, "r²SCAN": 0.35, "rev-vdW-DF2": 0.38, "PBE0-D3(BJ)": 0.21}], "agreement": {"margin": 0.1, "all methods": {"on_each_member's_sign": {"agree": 1, "disagree": 0, "too_close_to_tell": 1}, "on_each_pair's_order": {"agree": 1, "disagree": 0}}, "r²SCAN against r²SCAN+rVV10": {"on_each_member's_sign": {"agree": 1, "disagree": 0, "too_close_to_tell": 1}, "on_each_pair's_order": {"agree": 1, "disagree": 0}, "mean_difference": 0.135, "mean_absolute_difference_as_percent_of_the_mean_size": 108.0, "mean_absolute_difference_in_changes_between_members_as_percent_of_their_mean_size": 5.9}, "rev-vdW-DF2 against r²SCAN+rVV10": {"on_each_member's_sign": {"agree": 1, "disagree": 0, "too_close_to_tell": 1}, "on_each_pair's_order": {"agree": 1, "disagree": 0}, "mean_difference": 0.135, "mean_absolute_difference_as_percent_of_the_mean_size": 108.0, "mean_absolute_difference_in_changes_between_members_as_percent_of_their_mean_size": 41.2}, "PBE0-D3(BJ) against r²SCAN+rVV10": {"on_each_member's_sign": {"agree": 1, "disagree": 0, "too_close_to_tell": 1}, "on_each_pair's_order": {"agree": 1, "disagree": 0}, "mean_difference": -0.005, "mean_absolute_difference_as_percent_of_the_mean_size": 4.0, "mean_absolute_difference_in_changes_between_members_as_percent_of_their_mean_size": 5.9}}}, {"quantity": "a typical top over the free gas, in eV", "methods_and_checks": ["Plane-wave PAW DFT in VASP 6.6.1, at Γ, in periodic amorphous cells with no surface, which a learned potential quenched or annealed and DFT relaxed. The learned potential PET-MAD searched the bonds, and r²SCAN+rVV10 repeated a few. The other methods are single points at its structures. A molecule H–Y splits across a bond M–X, to give M–Y and X–H. It reacts, with no second one to help it, and energies have no zero-point term. A top is a path's highest saddle, and its barrier counts from the lowest minimum found before it, inside the film. A lowest value is among the few bonds that DFT repeated, and a typical one is a mean over about three near the potential's median. Energies over the free gas include the strain of making room in a cell of fixed volume, which a surface would spare, and which can outweigh the bonds' own energies in a dense film or for a large molecule. At a metal, Y usually ends among several cations, of which M is only one and needn't be the nearest, so a film's different bonds can give much the same products. In a silicate X may have no second Si, so that the reaction there cuts no bridge between two Si. These reactions missed our thin check against measurements: the lowest energies of reaction were about 1.1 eV (530%) too low, the measured ones lay between our lowest and typical ones, and one of three orders was wrong. In small molecules all four functionals put such tops about 0.2 eV (15%) under CCSD(T)'s, so their agreement doesn't bound the error. A typical value is also unsure by about 0.2 eV (11 to 27%), from the choice of bonds. In films with a metal, a harder search moved values by up to 0.4 eV (about half their size), and a large molecule's typical ones by far more."], "members": [{"member": "Sn–O", "note": "It's over 2 bonds. The potential found a path of this reaction's own at only 6 of 16 random bonds. Of the 3 typical bonds studied, the molecule falls apart from a start with the bond already open at 1. M and X stay bonded at 1 of them.", "r²SCAN+rVV10": 1.81, "r²SCAN": 1.95, "rev-vdW-DF2": 1.81, "PBE0-D3(BJ)": 1.84}, {"member": "Zn–O", "note": "It's over 3 bonds. M and X stay bonded at 1 of them. A doubt at one of them: The path's own end is only 0.16 eV under its top, so the way on to the products' lowest form may pass higher. A doubt at one of them: It isn't known whether the film goes back to what it was once the gas is taken away. The path's stretches weren't all joined by saddles' own descents, so it may have a further hump. A doubt at one of them: The path's stretches weren't all joined by saddles' own descents, so it may have a further hump.", "r²SCAN+rVV10": 1.69, "r²SCAN": 1.82, "rev-vdW-DF2": 1.77, "PBE0-D3(BJ)": 1.73}], "agreement": {"margin": 0.1, "all methods": {"on_each_member's_sign": {"agree": 2, "disagree": 0}, "on_each_pair's_order": {"agree": 0, "disagree": 0, "too_close_to_tell": 1}}, "r²SCAN against r²SCAN+rVV10": {"on_each_member's_sign": {"agree": 2, "disagree": 0}, "on_each_pair's_order": {"agree": 1, "disagree": 0}, "mean_difference": 0.135, "mean_absolute_difference_as_percent_of_the_mean_size": 7.7, "mean_absolute_difference_in_changes_between_members_as_percent_of_their_mean_size": 8.3}, "rev-vdW-DF2 against r²SCAN+rVV10": {"on_each_member's_sign": {"agree": 2, "disagree": 0}, "on_each_pair's_order": {"agree": 0, "disagree": 0, "too_close_to_tell": 1}, "mean_difference": 0.04, "mean_absolute_difference_as_percent_of_the_mean_size": 2.3, "mean_absolute_difference_in_changes_between_members_as_percent_of_their_mean_size": 66.7}, "PBE0-D3(BJ) against r²SCAN+rVV10": {"on_each_member's_sign": {"agree": 2, "disagree": 0}, "on_each_pair's_order": {"agree": 1, "disagree": 0}, "mean_difference": 0.035, "mean_absolute_difference_as_percent_of_the_mean_size": 2.0, "mean_absolute_difference_in_changes_between_members_as_percent_of_their_mean_size": 8.3}}}, {"quantity": "a typical energy of reaction, in eV", "methods_and_checks": ["Plane-wave PAW DFT in VASP 6.6.1, at Γ, in periodic amorphous cells with no surface, which a learned potential quenched or annealed and DFT relaxed. The learned potential PET-MAD searched the bonds, and r²SCAN+rVV10 repeated a few. The other methods are single points at its structures. A molecule H–Y splits across a bond M–X, to give M–Y and X–H. It reacts, with no second one to help it, and energies have no zero-point term. A top is a path's highest saddle, and its barrier counts from the lowest minimum found before it, inside the film. A lowest value is among the few bonds that DFT repeated, and a typical one is a mean over about three near the potential's median. Energies over the free gas include the strain of making room in a cell of fixed volume, which a surface would spare, and which can outweigh the bonds' own energies in a dense film or for a large molecule. At a metal, Y usually ends among several cations, of which M is only one and needn't be the nearest, so a film's different bonds can give much the same products. In a silicate X may have no second Si, so that the reaction there cuts no bridge between two Si. These reactions missed our thin check against measurements: the lowest energies of reaction were about 1.1 eV (530%) too low, the measured ones lay between our lowest and typical ones, and one of three orders was wrong. In small molecules all four functionals put such tops about 0.2 eV (15%) under CCSD(T)'s, so their agreement doesn't bound the error. A typical value is also unsure by about 0.2 eV (11 to 27%), from the choice of bonds. In films with a metal, a harder search moved values by up to 0.4 eV (about half their size), and a large molecule's typical ones by far more."], "members": [{"member": "Sn–O", "note": "It's over 3 bonds. The potential found a path of this reaction's own at only 6 of 16 random bonds. M and X stay bonded at 1 of them.", "r²SCAN+rVV10": 1.29, "r²SCAN": 1.43, "rev-vdW-DF2": 1.3, "PBE0-D3(BJ)": 1.22}, {"member": "Zn–O", "note": "It's over 3 bonds. M and X stay bonded at 1 of them. A doubt at one of them: It isn't known whether the film goes back to what it was once the gas is taken away.", "r²SCAN+rVV10": 1.22, "r²SCAN": 1.37, "rev-vdW-DF2": 1.22, "PBE0-D3(BJ)": 1.29}], "agreement": {"margin": 0.1, "all methods": {"on_each_member's_sign": {"agree": 2, "disagree": 0}, "on_each_pair's_order": {"agree": 0, "disagree": 0, "too_close_to_tell": 1}}, "r²SCAN against r²SCAN+rVV10": {"on_each_member's_sign": {"agree": 2, "disagree": 0}, "on_each_pair's_order": {"agree": 0, "disagree": 0, "too_close_to_tell": 1}, "mean_difference": 0.145, "mean_absolute_difference_as_percent_of_the_mean_size": 11.6, "mean_absolute_difference_in_changes_between_members_as_percent_of_their_mean_size": null}, "rev-vdW-DF2 against r²SCAN+rVV10": {"on_each_member's_sign": {"agree": 2, "disagree": 0}, "on_each_pair's_order": {"agree": 0, "disagree": 0, "too_close_to_tell": 1}, "mean_difference": 0.005, "mean_absolute_difference_as_percent_of_the_mean_size": 0.4, "mean_absolute_difference_in_changes_between_members_as_percent_of_their_mean_size": null}, "PBE0-D3(BJ) against r²SCAN+rVV10": {"on_each_member's_sign": {"agree": 2, "disagree": 0}, "on_each_pair's_order": {"agree": 0, "disagree": 0, "too_close_to_tell": 1}, "mean_difference": 0.0, "mean_absolute_difference_as_percent_of_the_mean_size": 5.6, "mean_absolute_difference_in_changes_between_members_as_percent_of_their_mean_size": null}}}]}